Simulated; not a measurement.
{"formula": "Tl3Pb2NpTe6", "space_group": "C2/m", "property": "magnetic ground state among collinear orders", "method": {"name": "r²SCAN+rVV10", "program": "dft", "known_error": "On compounds of Ce, Yb and the actinides in our tests, it told rightly whether a magnet has a net moment or is an antiferromagnet in 29 of 41, and gave moments to 30 of 43 that have no magnetic order."}, "notes": ["The moments are spins alone, and a site's is that within a sphere whose radius is about 0.4 of its atom's shortest bond.", "A label such as Te1 counts that element's sites, in the structure's order.", "The values with spin–orbit coupling rest on a further run, with no atom moved and the spins started along c. All the others leave it out. A small change in an actinide's spin doesn't show that the coupling matters little.", "A partly filled 5f shell has several states in r²SCAN, and a calculation can end in one that is up to 0.1 eV per atom above the lowest, with another gap and another ranking of the magnetic orders. In our tests, r²SCAN's volumes for metals with moments on uranium, plutonium or americium ran from 6% too small to 15% too large.", "The moments on neptunium are the spins alone, without the orbital moment, which opposes the spin and is usually as large or larger. The real moments on neptunium, and their order, may be quite different, and in many such metals they vanish.", "DFT can miss strong correlation in the 5f bands of neptunium, so the real states at the Fermi level may be quite different.", "r²SCAN+rVV10 can give a metal moments that are too large, or that the real one lacks, and can choose the wrong order."], "caution": "Some of these results are doubtful; see the notes after them.", "values": {"magnetic_order": "ferromagnetic", "kind_of_order_is_decided_in_this_method": false, "net_moment_μB_per_formula_unit": 3.04, "magnetisation_T": 0.085, "site_moments_μB": {"Np": 3.31, "Te1": -0.05, "Te2": -0.06}, "with_spin_orbit": {"sizes_of_spin_moments_μB": {"Np": 3.1}, "net_spin_moment_μB_per_formula_unit": 2.79}, "without_it_on_the_same_k_points": {"sizes_of_spin_moments_μB": {"Np": 3.31}, "net_spin_moment_μB_per_formula_unit": 3.05}, "list_of_orders": [{"order": "spins opposed in all of the Np–Np pairs at 7.85 Å and all at 8.17 Å", "energy_meV_per_magnetic_atom": -53}, {"order": "spins opposed in half of the Np–Np pairs at 7.85 Å and none at 8.17 Å", "energy_meV_per_magnetic_atom": -27}, {"order": "spins opposed in all of the Np–Np pairs at 7.85 Å and none at 8.17 Å", "energy_meV_per_magnetic_atom": -23}, {"order": "spins opposed in half of the Np–Np pairs at 7.85 Å and all at 8.17 Å", "energy_meV_per_magnetic_atom": -13.3}, {"order": "parallel spins", "energy_meV_per_magnetic_atom": 0}]}, "structure": {"cell": {"a": 7.896, "b": 13.628, "c": 8.16, "beta": 108.79}, "sites": [["Tl", "2a", 0, 0, 0], ["Tl", "4g", 0, 0.3277, 0], ["Pb", "4h", 0, 0.1642, 0.5], ["Np", "2d", 0, 0.5, 0.5], ["Te", "4i", 0.2649, 0, 0.7359], ["Te", "8j", 0.2335, 0.3418, 0.7276]], "relaxed_in": "r²SCAN+rVV10", "starting_structure": "a calculated one from the Alexandria database"}, "ground_state": {"method": "r²SCAN+rVV10", "program": "dft", "energy_above_hull_meV_per_atom": 55}, "notes_on_the_results": {"notes": ["By their coarse meshes of k-points, the list's energies can be several meV off.", "The polarisation is averaged over about 0.1 eV, and is negative since it favours the minority spin.", "The magnetic order is undecided, since the states that were compared may fill their orbitals differently. The values are for the one that ends lowest.", "This is the lowest state found from six collinear starts. The list's distances and energies, per Np, are from rougher runs with fewer k-points, on the structure relaxed from parallel spins. With the two compared states relaxed and with the full k-points, the best other state lies 31 meV per Np higher. The list leaves out further states, from −0.2 up.", "The rougher runs and the final ones disagree by far more than their k-points explain, so they probably reached different fillings of the orbitals. So the differences from parallel spins in the list aren't couplings of the spins, and the order is in doubt."]}}